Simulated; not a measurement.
{"formula": "BaAg2SnGe", "space_group": "I4mm", "property": "optical response and colour of a metal", "method": {"name": "r²SCAN", "program": "dft", "known_error": "In our tests on 21 metals, its reflectance near 633 nm missed the measured one by 4 percentage points in the median, but by 19 to 28 in copper, TiN and AuAl₂, and in an earlier test by 38 in VN."}, "notes": ["The spectrum is that of independent particles, without local fields or spin–orbit coupling. The free electrons' damping isn't calculated, but taken as 0.1 eV. The transitions between bands are smeared by 0.1 eV, and their lifetimes, which would smooth peaks and dips, are left out.", "A reflectance is a flat surface's at normal incidence, and the colour is that of its mirror reflection in daylight. They and ε are means over polarisations. The film is free-standing and has that mean ε, and the sunlight is AM1.5G. The sphere is far smaller than the wavelength, and a value for a range is a mean over photon energy.", "r²SCAN puts the filled d bands of Ag too high, so any transitions from them begin too low, in a true metal by some tenths of an eV.", "The lowest plasmon is taken as the first energy at which ε₁ rises through zero with an ε₂ under 2, or under 5 if that zero is sharp. The strongest peak of energy loss can lie far higher. Over 8 eV ε₁ often grazes zero, so the plasmon can be many eV wide, and another zero could have counted. Its energy hasn't been tested against measurement."], "values": {"unscreened_plasma_energy_of_free_electrons_eV": 5.12, "least_unscreened_plasma_energy_over_polarisations_eV": 4.61, "polarisation_of_plasmon_and_onset": "along c", "lowest_plasmon_eV": 11.37, "interband_onset_eV": null, "reflectance_percent": {"450 nm": 48, "550 nm": 43, "633 nm": 43, "650 nm": 42}, "permittivity_at_633_nm": {"ε1": 3.3, "ε2": 12}, "interband_ε2": {"0.5 eV": 19, "0.75 eV": 12, "1 eV": 11, "1.25 eV": 8.8, "1.5 eV": 7.8, "2 eV": 12, "3 eV": 9.8, "5 eV": 6.8}, "colour_CIELAB": {"L*": 72, "a*": 1, "b*": -4, "C*": 4}, "sunlight_absorbed_by_an_opaque_piece_percent": 48, "daylight_through_a_10_nm_film_percent": 35, "width_of_hyperbolic_range_eV": 0.0, "absorption_of_a_small_sphere_in_water_um2_per_um3": {"400 to 700 nm": 19, "700 to 1350 nm": 11}, "mean_interband_ε2_from_800_to_2500_nm": 11}, "structure": {"cell": {"a": 4.733, "c": 11.143}, "sites": [["Ba", "2a", 0, 0, 0], ["Ag", "4b", 0, 0.5, 0.2394], ["Sn", "2a", 0, 0, 0.3775], ["Ge", "2a", 0, 0, 0.6214]], "relaxed_in": "r²SCAN", "starting_structure": "a calculated one from the Open Quantum Materials Database"}, "ground_state": {"method": "r²SCAN", "program": "dft", "energy_above_hull_meV_per_atom": 18, "magnetic_order": "none"}, "notes_on_the_results": {"notes": ["The free electrons' plasma energy is 5.12 eV (4.6 across c and 6.0 along c). The plasmon is given for light polarised along c, where the crystal conducts best. With the transitions between bands, the lowest plasmon lies at 11.37 eV, where that polarisation's ε₁ rises through zero and ε₂, with the free electrons' part, is 1.0.", "Up to 8 eV, the mean ε₂ of the transitions between bands has a local peak of 14 at 2.6 eV. For light polarised along c, the ε₂ of the transitions between bands is already over 1 at 0.3 eV, the lowest energy that is looked at, so no onset is given. A clear window, in which it stays under 1 just above the plasmon, is looked for only where the plasmon lies under 5 eV.", "At 633 nm, by axis, ε is 5.9 + 11i across c and −2.0 + 14i along c. Depending on the polarisation, it reflects 38% across c and 51% along c, a contrast of 13 points.", "Between 0.5 and 5 eV, a small sphere of it in water absorbs with its most prominent peak at 1.52 eV, where its cross-section for each volume is 14 μm² per μm³ and ε is −6.3 + 9.4i for the polarisation that absorbs most. By 5 eV that cross-section has risen further, to 71. The sphere's plasmon needs ε₁ near −3.5 and a small ε₂.", "From 1.39 eV to 2.86 eV, ε₁ is negative for one polarisation and positive for another, and that is the widest of several such stretches. But to count as hyperbolic it has to be larger in size than ε₂ in both, and no such range is 0.05 eV wide. Within that stretch it comes nearest at 1.58 eV, where ε is 3.7 + 8.1i across c and −4.5 + 9.6i along c."]}, "run_times": {"this_property": ["r²SCAN single point with independent-particle optics (5 atoms, 512 k-points, 80 bands, k·p interpolation between the k-points): 57 s on 4 vCPUs (AMD EPYC)."]}}